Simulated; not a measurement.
{"formula": "CaPdAuGe", "space_group": "P4/nmm", "property": "optical response and colour of a metal", "method": {"name": "r²SCAN", "program": "dft", "known_error": "In our tests on 21 metals, its reflectance near 633 nm missed the measured one by 4 percentage points in the median, but by 19 to 28 in copper, TiN and AuAl₂, and in an earlier test by 38 in VN."}, "notes": ["The spectrum is that of independent particles, without local fields or spin–orbit coupling. The free electrons' damping isn't calculated, but taken as 0.1 eV. The transitions between bands are smeared by 0.1 eV, and their lifetimes, which would smooth peaks and dips, are left out.", "A reflectance is a flat surface's at normal incidence, and the colour is that of its mirror reflection in daylight. They and ε are means over polarisations. The film is free-standing and has that mean ε, and the sunlight is AM1.5G. The sphere is far smaller than the wavelength, and a value for a range is a mean over photon energy. The dip is the lowest clear local minimum from 390 to 750 nm, and its place is only rough.", "r²SCAN puts the filled d bands of Au too high, so any transitions from them begin too low, in a true metal by some tenths of an eV.", "The lowest plasmon is taken as the first energy at which ε₁ rises through zero with an ε₂ under 2, or under 5 if that zero is sharp. The strongest peak of energy loss can lie far higher. Over 8 eV ε₁ often grazes zero, so the plasmon can be many eV wide, and another zero could have counted. Its energy hasn't been tested against measurement."], "structure": {"origin_choice": 2, "cell": {"a": 4.068, "c": 9.718}, "sites": [["Ca", "2c", 0.25, 0.25, 0.2756], ["Pd", "2a", 0.75, 0.25, 0], ["Au", "2c", 0.25, 0.25, 0.5829], ["Ge", "2c", 0.25, 0.25, 0.8501]], "relaxed_in": "r²SCAN", "starting_structure": "a calculated one from the Alexandria database"}, "values": {"unscreened_plasma_energy_of_free_electrons_eV": 4.64, "least_unscreened_plasma_energy_over_polarisations_eV": 4.31, "polarisation_of_plasmon_and_onset": "along c", "lowest_plasmon_eV": 12.4, "interband_onset_eV": null, "reflectance_percent": {"450 nm": 46, "550 nm": 50, "633 nm": 44, "650 nm": 46}, "permittivity_at_633_nm": {"ε1": -0.58, "ε2": 11}, "dip_in_reflectance": {"wavelength_nm": 480, "reflectance_percent": 41}, "interband_ε2": {"0.5 eV": 48, "0.75 eV": 33, "1 eV": 26, "1.25 eV": 20, "1.5 eV": 12, "2 eV": 11, "3 eV": 8.7, "5 eV": 5.6}, "plasmonic_quality_−ε1/ε2_at_633_nm": 0.05, "colour_CIELAB": {"L*": 74, "a*": -2, "b*": 3, "C*": 4}, "sunlight_absorbed_by_an_opaque_piece_percent": 42, "daylight_through_a_10_nm_film_percent": 36, "width_of_hyperbolic_range_eV": 0.0, "absorption_of_a_small_sphere_in_water_um2_per_um3": {"400 to 700 nm": 24, "700 to 1350 nm": 7.9}, "mean_interband_ε2_from_800_to_2500_nm": 26}, "ground_state": {"method": "r²SCAN", "program": "dft", "energy_above_hull_meV_per_atom": 66, "magnetic_order": "none"}, "notes_on_the_results": {"notes": ["The free electrons' plasma energy is 4.64 eV (4.3 across c and 5.2 along c). The plasmon is given for light polarised along c, where the crystal conducts best. That polarisation's ε₁ first rises through zero at 1.93 eV, but with an ε₂ of 8.6 that is too damped to count as a plasmon. The lowest zero that is sharp, or has little loss, is the plasmon at 12.40 eV.", "For light polarised along c, the ε₂ of the transitions between bands is already over 1 at 0.3 eV, the lowest energy that is looked at, so no onset is given. A clear window, in which it stays under 1 just above the plasmon, is looked for only where the plasmon lies under 5 eV.", "At 633 nm, by axis, ε is −1.2 + 12i across c and 0.72 + 9.1i along c. Depending on the polarisation, it reflects 47% across c and 39% along c, a contrast of 8 points.", "Between 0.5 and 5 eV, a small sphere of it in water absorbs with its most prominent peak at 1.84 eV, where its cross-section for each volume is 19 μm² per μm³ and ε is −2.3 + 7.8i for the polarisation that absorbs most. By 5 eV that cross-section has risen further, to 70. The sphere's plasmon needs ε₁ near −3.5 and a small ε₂.", "From 5.14 eV to 6.58 eV, ε₁ is negative for one polarisation and positive for another, and that is the widest of several such stretches. But to count as hyperbolic it has to be larger in size than ε₂ in both, and no such range is 0.05 eV wide. Within that stretch it comes nearest at 5.80 eV, where ε is 1.0 + 4.5i across c and −2.5 + 5.6i along c."]}, "run_times": {"this_property": ["r²SCAN single point with independent-particle optics (8 atoms, 384 k-points, 192-point k-mesh for the optics, 130 bands, k·p interpolation between the k-points): 57 s on 4 vCPUs (AMD EPYC)."]}}